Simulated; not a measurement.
{"material": "amorphous SiO₂/largely crystalline HfO₂ with an oxide layer of 75% Sr and 25% Li", "family": "dipole layers between amorphous silica and largely crystalline hafnia", "design": {"dopant": "Sr", "codopant": "Li", "share": 25}, "added_cations_1e14_per_cm2": {"Li": 1.81, "Sr": 5.44}, "method": "Learned potentials made this structure. NEP89 quenched the two films, and PET-MAD relaxed them, and then, with every mass set to 25 u, melted the middle of the stack at 5000 K, held it at 3200 K for 4.5 ps, cooled it to 1400 K in 9 ps and then to 100 K, and relaxed it. r²SCAN at 500 eV (PAW, Γ point, dipole correction) then relaxed it for up to 12 steps, towards 0.12 eV/Å. Atoms tagged 0 stayed where the potentials put them, and those tagged 2 moved as one body. The undoped stacks' and crystalline oxides' values were calculated beforehand in the DFT code, with the same PAW files. A threshold shift is the vacuum step of a blank, which is the same stack with a layer of HfO₂, less this stack's.", "check_against_measurements": "This method missed its check: for six elements, differences between mean shifts were 0.32 V off, where 0.25 was allowed and predicting no change gives 0.44. That supports a large change's direction, and not its size. The other quantities are unchecked. No measured shift was compared for Li. Measured with Sr alone, in other stacks: the most negative of five caps of unknown dose (Kirsch et al., Applied Physics Letters, 2008), whose shifts were 0.25 to 0.6 V in size (Sivasubramani et al., VLSI Symposium 2007).", "limits": "There is no silicon channel, gate metal or fixed charge, and the layer was put at the interface by hand. The potentials have no explicit long-range electrostatics. PET-MAD's energies favour large dipoles more than r²SCAN's do, so it probably exaggerates differences between layers. The slab's free faces can set its gap. The melt's height is fixed by an assumed volume for each oxide, which the added thickness mostly repeats.", "note": "This is one small glass. Its step scatters from glass to glass by 0.6 to 1.2 V, depending on the layer, so only the mean of many is a prediction. A state's shares are as the DFT code divides it among the atoms, and another division would give other shares.", "zero_of_the_shifts": "The blank only adds HfO₂ to HfO₂, which should shift nothing, yet its vacuum step lies 0.26 ± 0.05 V from that of the stack with no layer, for an unknown cause. So the zero of these shifts is unsure by about that much, and those from the blank were mostly more negative than the measured ones.", "threshold_shift_of_all_cells_V": {"mean": -1.219, "standard_error": 0.075, "cells": 128, "mean_from_the_stack_with_no_layer": -0.954}, "r2SCAN": {"vacuum_step_hafnia_less_silica_eV": 0.158, "slab_gap_eV": 3.727, "highest_filled_state_shares": {"O": 0.93, "Si": 0.0, "Hf": 0.06, "Li": 0.0, "Sr": 0.01}, "lowest_empty_state_shares": {"O": 0.64, "Si": 0.13, "Hf": 0.1, "Li": 0.03, "Sr": 0.11}, "threshold_shift_V": -1.988, "largest_force_left_eV_per_angstrom": 0.087, "dopants": {"Li": {"effective_coordination_number": 2.37, "oxygen_bond_angstrom": 1.866, "share_of_its_oxygens_on_Si": 0.33, "share_of_its_oxygens_on_Hf": 0.67}, "Sr": {"effective_coordination_number": 5.47, "oxygen_bond_angstrom": 2.535, "share_of_its_oxygens_on_Si": 0.43, "share_of_its_oxygens_on_Hf": 0.68}}, "Si_O_Si_bridges": 42, "oxygens_on_one_Si": 12, "O_O_bonds": 0}, "structure_from_the_learned_potentials": {"cell_angstrom": [10.5, 10.5, 29.0], "elements": "O O Si O O Si O O O O Si Si O Si O O Si Si Si O Si O O O Si Si O O O O Si Si O O O O Si O O O O O Si O Si Si O Si O O O O Si O O O O O O O O Si O Si Si Si O O Si O O O O O Hf O O O O O O Hf Hf Hf Hf O Hf Hf O O O O O O O Hf O Hf O O O O O O Hf O Hf Hf O O Hf O Hf O O O O O Hf Hf Hf O O Hf O O O Hf O O O Hf Hf O O Hf O O O O Hf Hf O O O Li Sr Sr Sr O Sr Sr O O O O O Li Sr", "tags": "100111001101111001110010100101000110100000010100001100010110011111110101211221212111122111112222212112211222112221221111111122221112212212112222111111111111111", "positions_angstrom": [[6.287, 4.41, 13.928], [4.109, 6.675, 7.603], [1.584, 4.051, 8.126], [8.821, 9.434, 12.454], [5.99, 6.108, 11.656], [0.803, 4.871, 11.004], [2.352, 7.379, 5.849], [8.678, 5.124, 7.743], [4.207, 1.362, 10.607], [8.744, 3.367, 9.822], [1.629, 8.667, 6.57], [8.395, 5.582, 15.89], [3.096, 2.708, 12.538], [1.292, 9.188, 9.64], [6.273, 7.736, 13.732], [1.655, 8.47, 8.196], [7.398, 9.168, 8.659], [3.586, 7.999, 10.737], [9.104, 10.014, 11.024], [0.21, 3.442, 11.58], [3.836, 0.393, 6.428], [2.869, 3.189, 7.658], [1.836, 5.537, 12.093], [0.127, 3.354, 7.962], [2.608, 2.831, 14.076], [7.943, 5.652, 6.379], [7.91, 9.407, 5.559], [10.237, 9.221, 10.058], [6.96, 10.434, 7.739], [1.993, 8.214, 10.73], [5.672, 6.67, 8.022], [6.789, 10.482, 6.118], [5.194, 10.15, 5.878], [4.198, 9.337, 10.003], [3.95, 6.524, 10.189], [5.534, 3.272, 6.784], [5.218, 6.909, 12.915], [0.074, 8.82, 6.082], [6.182, 8.06, 8.718], [6.534, 6.389, 6.691], [7.602, 4.289, 5.507], [2.514, 9.981, 6.176], [3.943, 3.288, 6.428], [4.209, 8.05, 12.229], [9.007, 8.393, 6.285], [2.399, 5.809, 13.579], [3.984, 0.674, 8.033], [2.973, 6.073, 6.597], [8.116, 2.613, 7.409], [3.692, 1.853, 5.674], [1.979, 0.158, 9.661], [1.703, 4.449, 9.7], [9.042, 3.619, 8.257], [3.614, 4.779, 5.774], [7.008, 1.477, 5.474], [4.691, 3.938, 10.834], [8.846, 6.849, 5.732], [10.077, 5.871, 10.761], [6.797, 5.66, 16.321], [8.65, 8.45, 7.883], [5.913, 5.393, 8.99], [3.606, 0.315, 9.557], [9.475, 1.095, 10.956], [9.298, 2.693, 11.228], [4.498, 2.57, 11.704], [5.133, 5.412, 10.434], [8.292, 3.035, 12.427], [5.72, 2.079, 12.594], [7.038, 2.917, 6.243], [7.742, 9.686, 10.124], [1.665, 5.462, 7.348], [1.809, 6.947, 14.494], [0.506, 5.939, 23.52], [7.462, 7.914, 18.15], [2.871, 4.048, 19.334], [8.146, 7.68, 21.511], [5.426, 0.685, 21.706], [1.119, 4.695, 18.848], [8.191, 2.428, 23.466], [9.539, 9.408, 19.722], [0.501, 2.439, 23.525], [10.45, 1.789, 15.878], [3.566, 0.687, 19.059], [2.729, 7.891, 19.378], [5.699, 6.759, 17.719], [0.499, 9.442, 23.526], [6.898, 4.18, 23.093], [9.424, 7.502, 18.781], [9.826, 2.288, 19.844], [4.395, 9.506, 19.941], [5.586, 1.099, 18.049], [8.824, 6.805, 14.927], [8.146, 4.177, 21.508], [8.19, 9.425, 23.472], [5.425, 4.185, 21.703], [1.648, 7.69, 23.097], [0.176, 0.687, 21.709], [0.377, 0.613, 19.212], [2.896, 7.696, 21.51], [6.133, 2.986, 16.226], [8.946, 1.392, 14.776], [8.146, 0.676, 21.513], [5.425, 7.688, 21.705], [7.724, 3.488, 18.704], [5.067, 4.584, 15.427], [0.174, 7.689, 21.71], [4.31, 2.435, 21.992], [6.897, 7.68, 23.096], [6.513, 0.749, 14.81], [5.855, 5.273, 18.923], [1.646, 0.69, 23.1], [8.195, 5.924, 23.466], [9.562, 2.434, 21.995], [1.947, 1.981, 19.147], [5.749, 2.433, 23.52], [2.942, 9.441, 23.471], [10.392, 3.338, 17.018], [4.375, 6.271, 16.197], [9.677, 4.006, 18.763], [4.811, 1.089, 15.926], [7.334, 2.609, 14.222], [3.943, 2.743, 15.004], [1.911, 9.826, 19.362], [5.826, 3.194, 18.275], [2.897, 4.188, 21.507], [2.947, 5.94, 23.461], [2.944, 2.443, 23.469], [9.564, 5.934, 21.994], [0.94, 7.512, 18.301], [4.107, 10.257, 14.667], [4.429, 2.55, 19.846], [9.56, 9.436, 21.998], [6.895, 0.68, 23.098], [3.452, 5.983, 19.806], [5.753, 5.933, 23.517], [4.314, 5.936, 21.989], [9.278, 5.863, 19.861], [0.176, 4.184, 21.709], [10.428, 0.399, 17.283], [4.075, 7.999, 17.959], [1.651, 4.187, 23.095], [4.309, 9.437, 21.996], [5.748, 9.433, 23.524], [2.896, 0.694, 21.514], [3.933, 3.891, 17.596], [7.324, 4.969, 20.004], [6.919, 10.045, 19.528], [8.218, 9.194, 14.703], [5.519, 10.157, 12.804], [1.464, 1.853, 14.58], [2.908, 8.705, 15.885], [8.335, 5.632, 12.803], [9.292, 5.789, 17.29], [2.147, 4.39, 14.406], [3.302, 0.377, 17.126], [8.629, 4.177, 15.079], [4.087, 5.858, 13.527], [9.72, 7.032, 9.437], [1.226, 5.56, 16.556]]}, "structure_after_r2SCAN": {"cell_angstrom": [10.5, 10.5, 29.0], "elements": "O O Si O O Si O O O O Si Si O Si O O Si Si Si O Si O O O Si Si O O O O Si Si O O O O Si O O O O O Si O Si Si O Si O O O O Si O O O O O O O O Si O Si Si Si O O Si O O O O O Hf O O O O O O Hf Hf Hf Hf O Hf Hf O O O O O O O Hf O Hf O O O O O O Hf O Hf Hf O O Hf O Hf O O O O O Hf Hf Hf O O Hf O O O Hf O O O Hf Hf O O Hf O O O O Hf Hf O O O Li Sr Sr Sr O Sr Sr O O O O O Li Sr", "tags": "100111001101111001110010100101000110100000010100001100010110011111110101211221212111122111112222212112211222112221221111111122221112212212112222111111111111111", "positions_angstrom": [[6.602, 4.169, 14.025], [4.109, 6.675, 7.603], [1.584, 4.051, 8.126], [8.862, 9.47, 12.443], [6.156, 6.046, 11.596], [0.979, 4.735, 11.091], [2.352, 7.379, 5.849], [8.678, 5.124, 7.743], [4.256, 1.367, 10.487], [8.804, 3.37, 9.836], [1.629, 8.667, 6.57], [8.726, 5.487, 16.049], [3.415, 2.555, 12.576], [1.363, 9.134, 9.674], [6.608, 7.565, 13.648], [1.655, 8.47, 8.196], [7.398, 9.168, 8.659], [3.702, 7.984, 10.772], [9.166, 9.988, 10.994], [0.454, 3.218, 11.432], [3.836, 0.393, 6.428], [2.869, 3.189, 7.658], [2.072, 5.257, 12.196], [0.127, 3.354, 7.962], [3.093, 2.604, 14.142], [7.943, 5.652, 6.379], [7.91, 9.407, 5.559], [10.301, 9.103, 10.116], [6.96, 10.434, 7.739], [2.092, 8.168, 10.764], [5.672, 6.67, 8.022], [6.789, 10.482, 6.118], [5.194, 10.15, 5.878], [4.231, 9.303, 9.956], [4.013, 6.487, 10.254], [5.534, 3.272, 6.784], [5.443, 6.874, 12.859], [0.074, 8.82, 6.082], [6.182, 8.06, 8.718], [6.534, 6.389, 6.691], [7.602, 4.289, 5.507], [2.514, 9.981, 6.176], [3.943, 3.288, 6.428], [4.468, 8.07, 12.199], [9.007, 8.393, 6.285], [2.716, 5.585, 13.64], [3.984, 0.674, 8.033], [2.973, 6.073, 6.597], [8.116, 2.613, 7.409], [3.692, 1.853, 5.674], [2.003, 0.116, 9.694], [1.769, 4.502, 9.674], [9.042, 3.619, 8.257], [3.614, 4.779, 5.774], [7.008, 1.477, 5.474], [4.795, 3.89, 10.824], [8.846, 6.849, 5.732], [10.235, 5.746, 11.046], [7.136, 5.433, 16.522], [8.65, 8.45, 7.883], [5.913, 5.393, 8.99], [3.628, 0.279, 9.546], [9.544, 1.042, 10.816], [9.458, 2.636, 11.177], [4.731, 2.459, 11.616], [5.203, 5.368, 10.45], [8.622, 2.962, 12.495], [6.026, 1.914, 12.31], [7.038, 2.917, 6.243], [7.784, 9.641, 10.13], [1.665, 5.462, 7.348], [2.08, 6.692, 14.568], [1.332, 5.479, 23.501], [7.813, 7.43, 18.477], [3.58, 3.549, 19.307], [8.972, 7.22, 21.492], [6.252, 0.225, 21.687], [1.839, 4.24, 18.86], [9.017, 1.968, 23.446], [10.225, 9.006, 19.742], [1.327, 1.979, 23.506], [11.054, 1.462, 15.977], [4.311, 0.182, 19.042], [3.107, 7.375, 19.41], [5.97, 6.299, 18.083], [1.325, 8.982, 23.507], [7.724, 3.719, 23.074], [9.81, 7.068, 18.949], [10.602, 1.858, 19.844], [5.315, 9.173, 19.94], [6.253, 0.636, 17.91], [9.026, 6.782, 15.134], [8.972, 3.717, 21.488], [9.016, 8.965, 23.452], [6.251, 3.724, 21.684], [2.474, 7.23, 23.078], [1.002, 0.227, 21.69], [1.11, 0.168, 19.247], [3.722, 7.236, 21.491], [6.743, 2.696, 16.239], [9.48, 1.26, 14.94], [8.972, 0.216, 21.494], [6.251, 7.228, 21.686], [8.453, 2.922, 18.72], [5.488, 4.272, 15.625], [1.0, 7.229, 21.691], [5.136, 1.975, 21.973], [7.723, 7.22, 23.077], [7.031, 0.636, 14.667], [6.543, 4.671, 19.038], [2.472, 0.229, 23.081], [9.021, 5.464, 23.447], [10.388, 1.974, 21.975], [2.689, 1.537, 19.165], [6.575, 1.973, 23.501], [3.768, 8.981, 23.451], [10.956, 3.089, 16.976], [4.674, 5.89, 16.416], [10.362, 3.568, 18.826], [5.34, 0.768, 15.903], [7.872, 2.506, 14.367], [4.446, 2.427, 15.018], [2.635, 9.371, 19.456], [6.55, 2.731, 18.284], [3.723, 3.728, 21.488], [3.773, 5.48, 23.442], [3.77, 1.983, 23.45], [10.39, 5.474, 21.975], [1.372, 7.059, 18.423], [4.771, 9.888, 14.669], [5.192, 2.048, 19.822], [10.386, 8.976, 21.978], [7.721, 0.22, 23.078], [4.276, 5.592, 19.598], [6.579, 5.473, 23.498], [5.14, 5.476, 21.969], [9.984, 5.354, 19.895], [1.002, 3.724, 21.69], [11.064, 0.04, 17.341], [4.426, 7.725, 18.05], [2.477, 3.727, 23.076], [5.135, 8.977, 21.976], [6.574, 8.973, 23.504], [3.722, 0.234, 21.494], [4.631, 3.415, 17.582], [7.993, 4.381, 20.07], [7.645, 9.779, 19.523], [8.586, 9.138, 14.769], [6.079, 10.066, 12.674], [1.986, 1.569, 14.616], [3.551, 8.307, 15.854], [8.447, 5.584, 12.992], [9.721, 5.57, 17.377], [2.672, 4.164, 14.517], [3.879, -0.002, 17.104], [9.01, 4.155, 15.138], [4.352, 5.843, 13.5], [9.89, 7.07, 9.912], [1.638, 5.311, 16.612]]}, "run_times": ["melt and quench of 2 cells with the learned potential PET-MAD, 64 runs (159 atoms): 2,457 to 6,247 s each on 4 vCPUs (AMD EPYC, Intel Xeon).", "r²SCAN relaxation, 128 runs (159 atoms): 148 to 805 s each on 16 vCPUs (AMD EPYC, Intel Xeon).", "HSE06 single point, 4 runs (159 atoms): 485 to 818 s each on 16 vCPUs (AMD EPYC, Intel Xeon)."]}